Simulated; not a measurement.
{"guest": "Ni", "face": "θ-CuAl₂(001)", "about": "Ni in place of Cu, from the face inwards. That bears on whether it gathers at the face of a growing film of CuAl2, or is buried in it. The face was cut from the crystal with a = 6.04, c = 4.87 Å, with Al outermost.", "method": "Plane-wave PAW DFT in VASP 6.6.1, with its usual datasets at 450 eV. rev-vdW-DF2 made the structures, from the proposals of the learned potential PET-MAD. RPBE, BEEF-vdW and r²SCAN+rVV10 are single points on those, with all lengths scaled to each one's own lattice. The face is an ideal one, in a small cell with no other defect, and energies are electronic unless they say otherwise. The slab is Al48Cu20, 11.9 Å thick with its lowest 24 atoms held, in a cell of 0.73 nm² by 25.7 Å. Its k-mesh is 3×3 for structures and 4×4 shifted for energies, which are extrapolated from a Gaussian smearing of 0.2 eV, and have a dipole correction. The slab's runs have no spin, and each state was tested for a magnet from one start in rev-vdW-DF2. Against rev-vdW-DF2's, lengths are +1.1% in RPBE, +0.4% in BEEF-vdW, -1.1% in r²SCAN+rVV10. The guest is counted from ferromagnetic solid Ni, and the atom that it replaces from solid Cu, which needn't be in equilibrium with this compound.", "search": "One Cu atom was replaced in each of 2 of its planes. At each site, PET-MAD relaxed 32 starts up to 1.5 Å off the site, and DFT the lowest one or two that stayed within 2.4 Å of it and left the other atoms on theirs. Any structure in which whole planes of the film had slid was set aside, even if lower, since these values are for the unfaulted film. The guest may be lower between the atoms, on top of the face, or where a neighbour has filled the site, none of which is sought here, and nor is any barrier.", "known_errors": ["Our check against measurements, mostly quoted ones, had only lone atoms in pure metals, with no halogen and only two on a lattice site. It added the interstitials' zero-point energies. For the deepest H's energy against the enthalpy of solution in the bulk, in 14 cases (H), rev-vdW-DF2 was off by a mean 0.11 eV (24% of their mean size), and by 21% in the changes between them, which met our mark. The first figure is 42% in RPBE, 52% in BEEF-vdW and 23% in r²SCAN+rVV10. For the face's state against the deepest, beside the enthalpy of segregation, in 15 cases (C, S, Si and H), rev-vdW-DF2 was off by a mean 0.29 eV (23% of their mean size), and by 56% in the changes between them, which missed our mark. The first figure is 25% in RPBE, 25% in BEEF-vdW and 30% in r²SCAN+rVV10. Those on a lattice site were off by 0.70 eV (50%) and 0.75 eV (79%), against measurements that we had marked beforehand as weak.", "In random samples, the differences between a case's states and tops moved by a mean 0.01 eV (1% of their mean size) and at most 0.10 eV, in 174 cases, with two more k-points each way in rev-vdW-DF2. Lone atoms' formation energies then moved by a mean 0.01 eV (1% of their mean size) and at most 0.14 eV, in 171 cases. The Bader charges' grid wasn't tested.", "Our DFT code, a second code with its own datasets, differed on the energies between states and tops by a mean 0.02 eV (1% of their mean size) and at most 0.14 eV, in 122 cases, and in r²SCAN+rVV10 by a mean 0.02 eV (1% of their mean size) and at most 0.15 eV, in 122 cases. It didn't repeat the formation energies.", "On lattice sites, a larger slab moved those differences in rev-vdW-DF2 by a mean 0.11 eV (13% of their mean size) and at most 0.53 eV, in 18 cases, and the formation energies by a mean 0.09 eV (5% of their mean size) and at most 0.59 eV, in 20 cases.", "Between the atoms, a larger slab moved those differences in rev-vdW-DF2 by a mean 0.08 eV (4% of their mean size) and at most 0.37 eV, in 9 cases, and the formation energies by a mean 0.05 eV (4% of their mean size) and at most 0.20 eV, in 9 cases.", "With three times the starts, on the same potential, 1 of 119 states and 1 of 15 tops were new or over 0.05 eV lower."], "sites": [{"site_under_the_outermost_atoms_Å": 1.0, "the_guest_lies": "in the site", "formation_energy_eV": {"rev-vdW-DF2": -1.01, "RPBE": -1.01, "BEEF-vdW": -1.05, "r²SCAN+rVV10": -1.05, "range": "0.04 eV, 4% of their mean size", "signs": "agree"}, "energy_over_that_at_3.5_Å_eV": {"rev-vdW-DF2": -0.01, "RPBE": -0.02, "BEEF-vdW": -0.02, "r²SCAN+rVV10": -0.03, "range": "0.02 eV, of values near zero", "signs": "too near zero to tell"}, "in_rev-vdW-DF2": {"move_off_the_site_Å": 0.12, "height_over_the_clean_face's_outermost_atoms_Å": -1.09, "nearest_neighbours_Å": {"Al": [2.42, 2.42, 2.42, 2.42, 2.56, 2.56, 2.56, 2.56], "Cu": [2.43]}, "bader_charge_e": -2.78, "largest_move_of_a_film_atom_Å": 0.13, "it_and_its_neighbours_Å": "Ni 0.00 0.00 -1.09; Al 0.73 -2.05 -0.03; Al 2.05 0.74 -0.03; Al -2.05 -0.74 -0.03; Al -0.74 2.05 -0.03; Cu 0.00 0.00 -3.52; Al 0.79 2.10 -2.31; Al -2.10 0.79 -2.31; Al -0.79 -2.10 -2.31; Al 2.10 -0.79 -2.31"}}, {"site_under_the_outermost_atoms_Å": 3.5, "the_guest_lies": "in the site", "formation_energy_eV": {"rev-vdW-DF2": -1.01, "RPBE": -1.0, "BEEF-vdW": -1.04, "r²SCAN+rVV10": -1.02, "range": "0.04 eV, 4% of their mean size", "signs": "agree"}, "in_rev-vdW-DF2": {"move_off_the_site_Å": 0.01, "height_over_the_clean_face's_outermost_atoms_Å": -3.47, "nearest_neighbours_Å": {"Cu": [2.44, 2.51], "Al": [2.5, 2.5, 2.5, 2.5, 2.53, 2.53, 2.53, 2.53]}, "bader_charge_e": -2.39, "largest_move_of_a_film_atom_Å": 0.06, "it_and_its_neighbours_Å": "Ni 0.00 0.00 -3.47; Cu 0.00 0.00 -5.91; Al -0.77 2.09 -2.33; Al 2.09 0.77 -2.33; Al 0.77 -2.09 -2.33; Al -2.09 -0.77 -2.33; Cu 0.00 0.00 -0.96; Al -2.09 0.76 -4.68; Al -0.76 -2.09 -4.68; Al 0.76 2.09 -4.68; Al 2.09 -0.76 -4.68"}}], "run_times": ["rev-vdW-DF2 single points on a crystal at several volumes in VASP, 3 runs (1 to 6 atoms): 356 to 532 s each on 16 vCPUs (AMD EPYC).", "RPBE single points on a crystal at several volumes in VASP, 3 runs (1 to 6 atoms): 24 to 125 s each on 16 vCPUs (AMD EPYC).", "BEEF-vdW single points on a crystal at several volumes in VASP, 3 runs (1 to 6 atoms): 333 to 625 s each on 16 vCPUs (AMD EPYC).", "r²SCAN+rVV10 single points on a crystal at several volumes in VASP, 3 runs (1 to 6 atoms): 81 to 693 s each on 16 vCPUs (AMD EPYC).", "a search with the learned potential PET-MAD, 3 runs (68 atoms): 56 to 66 s each on 16 vCPUs (AMD EPYC).", "rev-vdW-DF2 relaxation of a slab in VASP, with the learned potential PET-MAD choosing the steps, 5 runs (68 atoms): 567 to 927 s each on 16 vCPUs (AMD EPYC, Intel Xeon).", "rev-vdW-DF2 single point on a slab in VASP, with Bader's charges by critic2, 3 runs (68 atoms): 421 to 461 s each on 16 vCPUs (AMD EPYC, Intel Xeon).", "RPBE, BEEF-vdW and r²SCAN+rVV10 single points on a slab in VASP, 3 runs (68 atoms): 2,288 to 3,822 s each on 16 vCPUs (AMD EPYC).", "rev-vdW-DF2 test for spin in VASP, 3 runs (68 atoms): 1,436 to 8,410 s each on 16 vCPUs (AMD EPYC)."]}